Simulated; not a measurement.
{"formula": "Cr2O3", "space_group": "Ia-3", "property": "relaxed structure and formation energy", "method": {"name": "r²SCAN+U (U = 1 eV on Cr)", "program": "dft", "known_error": "On oxides and halides with a U in our tests, it missed measured formation enthalpies by 0.03 eV per atom and volumes by 1% on average. Its competing phases and elements may have used any of our builds. Put on one zero, their energies agreed within 0.13 meV per atom in nine of ten, but about one magnetic run in fifty ended in another state."}, "notes": ["A learned potential took the relaxation's first steps, and DFT finished it. No distortion of lower symmetry was looked for, except any that an order of spins or orbitals brings, so the crystal may be unstable against one.", "The hull is built from a list of measured and predicted phases of these elements, in the same method. Most of those were relaxed by a learned potential and then loosely by DFT, which in a few left the potential's cell as it was.", "The energies of the metals with a U, and of O₂, F₂ and Cl₂, each have a shift that is fitted to measured formation enthalpies.", "A label such as Cr1 counts that element's sites, in the structure's order.", "The formation energy is relative to Cr's fitted energy and O₂'s fitted energy.", "The relaxed crystal is itself among the listed phases, one from the Materials Project.", "In our tests on oxides, the gap in r²SCAN with a U missed measured ones by 0.5 eV on average, and was about as often too wide as too narrow.", "r²SCAN+U can choose the wrong magnetic order, or give one to a crystal that really has none."], "values": {"formation_energy_eV_per_atom": -2.31, "energy_above_hull_meV_per_atom": 65, "band_gap_eV": 1.75, "gap_is_direct": false, "least_direct_gap_eV": 1.88, "density_g_per_cm3": 5.03, "volume_Å3_per_atom": 10.03, "magnetic_order": "ferromagnetic", "kind_of_order_is_decided_in_this_method": true, "net_moment_μB_per_formula_unit": 6.0, "dimensions_of_bonding": 3, "is_polar": false, "nearest_neighbours_Å": {"Cr–O": 1.96}, "neighbours": {"Cr1": "6 O at 2.00 Å [CrO₆ octahedron, angles 82 to 98°]", "Cr2": "6 O (2 at 1.96, 2 at 2.01 and 2 at 2.04 Å)", "O": "4 Cr at 1.96 to 2.04 Å"}, "shortest_distances_of_other_pairs_Å": {"Cr–Cr": 3.04}, "lowest_mixture_of_other_formulas": [{"formula": "Cr3O5", "space_group": "C2/c", "share_of_atoms": 0.533, "formation_energy_eV_per_atom": -2.252, "structure_is_by_analogy": true}, {"formula": "Cr3O4", "space_group": "I4_1/amd", "share_of_atoms": 0.467, "formation_energy_eV_per_atom": -2.181, "structure_is_by_analogy": true}], "energy_above_that_mixture_meV_per_atom": -91}, "measured": ["Measured on Cr2O3 (R-3c): band gap 3.3 eV (crystalline).", "Measured on Cr2O3 (eskolaite, R-3c): band gap 3.5 eV.", "Measured on Cr2O3 (R-3c): band gap 3.3 eV (mostly optical).", "Measured on Cr2O3 (R-3c): density 5.2 g/cm³ (theoretical full density).", "Measured on Cr2O3 (corundum, R-3c): density 5.21 g/cm³.", "Measured on Cr2O3 (R-3c): formation enthalpy -1139.7 kJ/mol (298 K).", "Measured on Cr2O3 (trigonal, R-3c): formation enthalpy -1140 kJ/mol (298 K).", "Measured on Cr2O3 (R-3c): formation enthalpy -1139.7 kJ/mol, or -2.3624 eV/atom (298 K).", "Measured on Cr2O3 (corundum, R-3c): smallest direct gap 3.2 eV (film, 300 K, UV-Vis-IR absorption).", "Measured on Cr2O3 (R-3c): volume 9.64 Å³/atom (diffraction).", "Measured on Cr2O3 (R-3c): volume 9.66 Å³/atom (diffraction)."], "structure": {"cell": {"a": 9.292}, "sites": [["Cr", "8a", 0, 0, 0], ["Cr", "24d", 0.2892, 0, 0.25], ["O", "48e", 0.0923, 0.1402, 0.6348]], "relaxed_in": "r²SCAN+U (U = 1 eV on Cr)", "before_relaxation": {"source": "a calculated one from the Alexandria database", "space_group": "Ia-3", "cell": {"a": 9.458}, "sites": [["Cr", "8a", 0, 0, 0], ["Cr", "24d", 0.2889, 0, 0.25], ["O", "48e", 0.0926, 0.1396, 0.635]]}}, "notes_on_the_results": {"notes": ["Through its 6 O, each Cr shares edges with 6 Cr, and corners with 6 Cr (Cr–O–Cr 127 to 128°).", "The crystal lies 65 meV per atom above another structure of this formula, a measured one (COD 9015000) in space group R-3c. That structure has a formation energy of −2.375 eV per atom and 9.7 Å³ per atom, and is listed with 10 atoms in its primitive cell. On its own mesh of k-points, that structure's gap is 3.1 eV in r²SCAN+U (a full calculation may find another magnetic order, and a gap that differs by about 1 eV).", "The gap depends on the magnetic order: on the k-points of the final runs in r²SCAN+U, an order with opposed spins at +4.9 meV per Cr has a gap about 0.5 eV wider than the given order's.", "Occupations of the d shells' natural orbitals, out of 1 for each spin, with U = 1 eV on Cr: Cr1, majority 0.98 × 3, 0.32 × 2 and minority 0.23 × 2, 0.08 × 2, 0.07; Cr2, majority 0.98 × 3, 0.33, 0.31 and minority 0.23, 0.21, 0.09 × 2, 0.08.", "The band gap is indirect, from a point near k = (0.6, 0, 0) to Γ. Both edges of the gap belong to the majority spin. The least direct gap within one spin lies at a point near k = (0.27, 0, 0). Here k is in the reciprocal axes of the conventional cell."]}, "run_times": {"relaxation_and_ground_state": ["The learned potential PET-OMat, first guess at the structure, which DFT may not use (40 atoms): 13 s on 4 vCPUs (AMD EPYC).", "r²SCAN+U single point, 6 runs (40 atoms): from 17 s to 30 s (both of those: 3×3×3 k-mesh, spin-polarised, light settings) on 4 vCPUs (Intel Xeon), summing to 2.3 min.", "r²SCAN+U single point, 13 runs (spin-polarised): from 8 s (40 atoms, 3×3×3 k-mesh, light settings) to 2.1 min (160 atoms, 3×3×3 k-mesh) on 16 vCPUs, summing to 6.5 min.", "r²SCAN+U relaxation, 5 runs (spin-polarised): from 9 s (40 atoms, 3×3×3 k-mesh, 6 steps) to 2.1 min (160 atoms, 2×2×2 k-mesh, 5 steps) on 16 vCPUs, summing to 3.6 min.", "r²SCAN+U single point with band energies, 3 runs (40 atoms, 108 k-points, spin-polarised): from 32 s (bands at 35 k-points) to 37 s (bands at 19 k-points) on 16 vCPUs (Intel Xeon), summing to 1.7 min.", "Together these used 3.3 vCPU-hours."]}}